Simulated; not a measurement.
{"material": "amorphous SiO₂/largely crystalline HfO₂ with an oxide layer of 75% Sn and 25% Ca", "family": "dipole layers between amorphous silica and largely crystalline hafnia", "design": {"dopant": "Ca", "codopant": "Sn", "share": 75}, "added_cations_1e14_per_cm2": {"Ca": 1.81, "Sn": 5.44}, "method": "Learned potentials made this structure. NEP89 quenched the two films, and PET-MAD relaxed them, and then, with every mass set to 25 u, melted the middle of the stack at 5000 K, held it at 3200 K for 4.5 ps, cooled it to 1400 K in 9 ps and then to 100 K, and relaxed it. r²SCAN at 500 eV (PAW, Γ point, dipole correction) then relaxed it for up to 12 steps, towards 0.12 eV/Å. Atoms tagged 0 stayed where the potentials put them, and those tagged 2 moved as one body. The undoped stacks' and crystalline oxides' values were calculated beforehand in the DFT code, with the same PAW files. A threshold shift is the vacuum step of a blank, which is the same stack with a layer of HfO₂, less this stack's.", "check_against_measurements": "This method missed its check: for six elements, differences between mean shifts were 0.32 V off, where 0.25 was allowed and predicting no change gives 0.44. That supports a large change's direction, and not its size. The other quantities are unchecked. No measured shift was compared for Ca. No measured shift was compared for Sn.", "limits": "There is no silicon channel, gate metal or fixed charge, and the layer was put at the interface by hand. The potentials have no explicit long-range electrostatics. PET-MAD's energies favour large dipoles more than r²SCAN's do, so it probably exaggerates differences between layers. The slab's free faces can set its gap. The melt's height is fixed by an assumed volume for each oxide, which the added thickness mostly repeats.", "note": "This is one small glass. Its step scatters from glass to glass by 0.6 to 1.2 V, depending on the layer, so only the mean of many is a prediction. A state's shares are as the DFT code divides it among the atoms, and another division would give other shares.", "zero_of_the_shifts": "The blank only adds HfO₂ to HfO₂, which should shift nothing, yet its vacuum step lies 0.26 ± 0.05 V from that of the stack with no layer, for an unknown cause. So the zero of these shifts is unsure by about that much, and those from the blank were mostly more negative than the measured ones. This layer's mean shift is negative from the blank and positive from the stack with no layer, so the calculation doesn't show which way it moves a threshold.", "threshold_shift_of_all_cells_V": {"mean": -0.205, "standard_error": 0.081, "cells": 120, "mean_from_the_stack_with_no_layer": 0.043}, "r2SCAN": {"vacuum_step_hafnia_less_silica_eV": -1.091, "slab_gap_eV": 2.707, "highest_filled_state_shares": {"O": 0.95, "Si": 0.0, "Hf": 0.05, "Ca": 0.0, "Sn": 0.0}, "lowest_empty_state_shares": {"O": 0.59, "Si": 0.02, "Hf": 0.02, "Ca": 0.0, "Sn": 0.37}, "threshold_shift_V": 0.0, "largest_force_left_eV_per_angstrom": 2.939, "dopants": {"Ca": {"effective_coordination_number": 5.34, "oxygen_bond_angstrom": 2.309, "share_of_its_oxygens_on_Si": 0.0, "share_of_its_oxygens_on_Hf": 1.0}, "Sn": {"effective_coordination_number": 4.81, "oxygen_bond_angstrom": 2.009, "share_of_its_oxygens_on_Si": 0.16, "share_of_its_oxygens_on_Hf": 0.76}}, "Si_O_Si_bridges": 46, "oxygens_on_one_Si": 4, "O_O_bonds": 0}, "structure_from_the_learned_potentials": {"cell_angstrom": [10.5, 10.5, 29.0], "elements": "O O O Si O O Si Si O O O O O O Si O O Si Si O O O Si O O Si Si Si Si O O O Si Si O O O O O O O O O Si O Si O O O O O O Si Si Si O Si O Si O Si O O Si O Si Si O O O O O O O Hf Hf O O O Hf O O O Hf O Hf Hf O O O O Hf O Hf O O Hf O Hf O Hf O O Hf O Hf O O O O O O Hf O O O O Hf Hf Hf O O O O O Hf O Hf O O O Hf Hf Hf O O Hf O Hf O O O O O O O Ca Sn Sn O O O O O Ca O Sn O Sn Sn O O O Sn O O", "tags": "0101010001001100011110011111000000101000011100110011001110000000111100112121111221111222211111112111122221221222211122112221111212112112212211211111111111111111111111", "positions_angstrom": [[1.491, 1.993, 8.633], [2.143, 4.205, 9.966], [9.067, 2.102, 5.127], [5.982, 9.492, 10.531], [9.126, 8.83, 7.285], [2.925, 5.842, 11.8], [10.117, 4.784, 8.009], [3.852, 3.66, 6.296], [1.049, 8.034, 7.351], [5.42, 8.16, 9.869], [8.272, 7.332, 5.284], [5.706, 0.946, 7.854], [7.562, 2.012, 9.677], [0.225, 10.185, 8.681], [5.2, 6.271, 6.911], [8.322, 10.027, 5.089], [3.523, 3.583, 7.856], [0.791, 0.871, 9.561], [2.078, 4.496, 11.552], [0.526, 4.618, 11.973], [9.287, 8.879, 11.924], [2.605, 4.09, 5.384], [10.39, 8.672, 8.287], [1.923, 0.209, 10.527], [9.078, 6.25, 11.48], [8.64, 2.012, 10.898], [8.141, 9.827, 12.481], [9.649, 4.758, 11.16], [1.323, 4.971, 5.758], [8.034, 4.657, 5.481], [4.728, 7.453, 5.905], [4.507, 6.543, 8.358], [7.152, 0.854, 8.605], [3.943, 8.838, 6.201], [2.85, 7.888, 10.1], [4.949, 4.838, 6.206], [9.97, 4.711, 9.578], [9.481, 3.463, 7.305], [6.614, 1.457, 5.408], [8.233, 0.871, 7.386], [0.058, 4.29, 5.019], [7.14, 10.023, 9.52], [2.697, 3.354, 12.452], [4.053, 7.923, 9.024], [1.112, 4.947, 7.386], [1.286, 8.006, 5.739], [10.117, 1.602, 10.388], [3.651, 2.134, 10.126], [4.82, 10.1, 5.774], [6.773, 6.34, 7.172], [8.67, 3.515, 11.515], [10.051, 7.818, 9.601], [9.26, 3.594, 5.688], [5.319, 1.043, 6.264], [2.715, 2.984, 9.096], [3.224, 8.155, 12.838], [3.378, 0.772, 10.976], [9.29, 6.03, 7.369], [9.034, 8.709, 5.66], [0.013, 8.662, 5.011], [8.076, 6.075, 6.288], [2.578, 8.879, 5.35], [1.52, 6.485, 5.261], [8.101, 0.973, 5.763], [6.69, 9.303, 11.977], [2.524, 7.392, 11.605], [9.943, 7.602, 11.195], [0.918, 7.472, 11.809], [3.565, 8.89, 7.78], [4.25, 2.17, 5.868], [4.684, 10.418, 10.619], [8.296, 0.898, 12.049], [6.949, 5.483, 23.283], [0.438, 1.826, 21.28], [4.237, 5.72, 23.383], [4.37, 9.299, 19.55], [3.316, 0.868, 12.587], [5.519, 2.4, 17.588], [8.117, 3.926, 20.108], [4.353, 1.817, 23.422], [8.261, 0.368, 23.425], [8.097, 9.957, 14.123], [5.663, 4.205, 19.804], [9.278, 8.75, 19.482], [5.948, 0.408, 15.884], [7.018, 7.41, 22.596], [1.455, 3.676, 21.814], [5.315, 7.433, 23.816], [0.034, 3.6, 23.402], [8.234, 7.159, 18.981], [4.985, 7.487, 19.006], [9.898, 5.832, 16.365], [2.35, 0.113, 16.238], [10.038, 2.397, 15.585], [8.359, 1.443, 21.082], [2.391, 9.453, 18.884], [9.611, 9.19, 23.218], [2.746, 6.913, 20.511], [4.102, 5.686, 19.683], [0.412, 5.506, 18.085], [9.466, 2.142, 19.518], [8.077, 8.168, 23.989], [8.364, 6.293, 21.452], [9.227, 5.22, 22.976], [5.744, 2.066, 21.989], [3.812, 1.524, 16.918], [2.767, 2.226, 22.341], [4.947, 5.507, 21.568], [10.094, 0.356, 16.228], [2.383, 5.132, 22.82], [3.032, 0.109, 23.582], [8.536, 9.123, 21.507], [6.439, 3.988, 21.834], [4.636, 10.351, 17.884], [3.467, 9.861, 21.28], [2.695, 4.111, 20.152], [10.31, 6.88, 23.462], [4.226, 9.046, 23.052], [4.056, 5.154, 16.2], [6.586, 0.537, 17.884], [4.684, 3.767, 23.897], [5.545, 0.127, 23.542], [8.072, 3.407, 22.881], [7.96, 2.019, 18.193], [0.065, 7.412, 20.112], [9.407, 5.57, 19.654], [3.834, 7.072, 15.636], [9.438, 1.912, 22.759], [8.582, 7.329, 15.764], [0.259, 0.462, 23.37], [10.135, 0.205, 19.344], [6.854, 3.824, 18.272], [6.881, 0.227, 21.917], [1.117, 0.173, 17.86], [0.2, 3.689, 19.746], [2.93, 7.46, 23.278], [1.74, 0.33, 21.849], [3.033, 5.54, 17.985], [1.346, 6.937, 22.071], [5.851, 8.881, 21.649], [10.472, 8.713, 17.677], [0.122, 5.285, 21.479], [0.888, 8.906, 22.185], [6.235, 0.014, 19.823], [10.216, 4.333, 15.267], [5.976, 2.0, 12.902], [1.702, 7.364, 18.389], [2.066, 0.558, 14.221], [6.916, 1.167, 14.402], [0.229, 2.367, 17.565], [0.629, 1.834, 14.069], [3.668, 1.667, 14.878], [7.84, 9.457, 17.573], [5.729, 5.219, 17.219], [6.716, 7.26, 17.379], [2.482, 1.656, 18.504], [1.746, 3.718, 18.358], [2.893, 3.446, 16.664], [2.337, 7.792, 14.614], [9.225, 9.145, 16.075], [1.141, 9.306, 14.203], [4.667, 4.392, 14.494], [8.443, 4.968, 17.662], [4.275, 2.833, 13.415], [8.133, 2.408, 15.192], [1.006, 6.876, 15.706]]}, "structure_after_r2SCAN": {"cell_angstrom": [10.5, 10.5, 29.0], "elements": "O O O Si O O Si Si O O O O O O Si O O Si Si O O O Si O O Si Si Si Si O O O Si Si O O O O O O O O O Si O Si O O O O O O Si Si Si O Si O Si O Si O O Si O Si Si O O O O O O O Hf Hf O O O Hf O O O Hf O Hf Hf O O O O Hf O Hf O O Hf O Hf O Hf O O Hf O Hf O O O O O O Hf O O O O Hf Hf Hf O O O O O Hf O Hf O O O Hf Hf Hf O O Hf O Hf O O O O O O O Ca Sn Sn O O O O O Ca O Sn O Sn Sn O O O Sn O O", "tags": "0101010001001100011110011111000000101000011100110011001110000000111100112121111221111222211111112111122221221222211122112221111212112112212211211111111111111111111111", "positions_angstrom": [[1.491, 1.993, 8.633], [2.161, 4.238, 9.989], [9.067, 2.102, 5.127], [5.926, 9.556, 10.605], [9.126, 8.83, 7.285], [2.91, 6.022, 11.757], [10.117, 4.784, 8.009], [3.852, 3.66, 6.296], [1.049, 8.034, 7.351], [5.345, 8.234, 9.917], [8.272, 7.332, 5.284], [5.706, 0.946, 7.854], [7.566, 2.112, 9.558], [0.287, 10.15, 8.77], [5.2, 6.271, 6.911], [8.322, 10.027, 5.089], [3.523, 3.583, 7.856], [0.823, 0.888, 9.614], [2.13, 4.627, 11.557], [0.564, 4.73, 11.955], [9.235, 9.043, 11.818], [2.605, 4.09, 5.384], [10.39, 8.672, 8.287], [1.926, 0.369, 10.683], [9.042, 6.322, 11.48], [8.624, 2.139, 10.782], [8.114, 9.993, 12.429], [9.678, 4.853, 11.158], [1.323, 4.971, 5.758], [8.034, 4.657, 5.481], [4.728, 7.453, 5.905], [4.507, 6.543, 8.358], [7.152, 0.854, 8.605], [3.943, 8.838, 6.201], [2.767, 7.955, 10.039], [4.949, 4.838, 6.206], [9.997, 4.758, 9.577], [9.481, 3.463, 7.305], [6.614, 1.457, 5.408], [8.233, 0.871, 7.386], [0.058, 4.29, 5.019], [7.108, 10.077, 9.587], [2.894, 3.598, 12.508], [4.018, 7.927, 9.028], [1.112, 4.947, 7.386], [1.286, 8.006, 5.739], [10.088, 1.611, 10.378], [3.665, 2.201, 10.146], [4.82, 10.1, 5.774], [6.773, 6.34, 7.172], [8.676, 3.611, 11.446], [10.005, 7.802, 9.575], [9.26, 3.594, 5.688], [5.319, 1.043, 6.264], [2.715, 3.004, 9.113], [3.038, 8.443, 12.752], [3.404, 0.939, 11.142], [9.29, 6.03, 7.369], [9.034, 8.709, 5.66], [0.013, 8.662, 5.011], [8.076, 6.075, 6.288], [2.578, 8.879, 5.35], [1.52, 6.485, 5.261], [8.101, 0.973, 5.763], [6.669, 9.355, 12.041], [2.429, 7.546, 11.568], [9.865, 7.697, 11.175], [0.826, 7.592, 11.823], [3.565, 8.89, 7.78], [4.25, 2.17, 5.868], [4.681, 10.528, 10.759], [8.092, 1.084, 11.926], [6.594, 6.623, 23.316], [0.072, 2.997, 21.314], [3.882, 6.86, 23.416], [4.004, 10.479, 19.506], [3.395, 1.106, 12.727], [5.273, 3.424, 17.36], [7.673, 5.064, 20.185], [3.998, 2.958, 23.456], [7.906, 1.509, 23.458], [8.239, 10.398, 13.991], [5.213, 5.226, 19.822], [8.934, 9.843, 19.605], [6.931, 0.908, 15.91], [6.663, 8.551, 22.63], [1.1, 4.816, 21.847], [4.96, 8.573, 23.849], [-0.32, 4.74, 23.436], [7.87, 8.243, 19.109], [4.56, 8.635, 19.067], [9.468, 6.912, 16.364], [1.935, 1.413, 16.261], [9.967, 3.359, 15.471], [8.001, 2.563, 21.112], [2.098, 10.549, 18.752], [9.256, 10.331, 23.252], [2.36, 7.976, 20.528], [3.726, 6.769, 19.717], [0.052, 6.623, 18.024], [9.141, 3.209, 19.549], [7.722, 9.309, 24.023], [8.009, 7.433, 21.485], [8.872, 6.36, 23.01], [5.389, 3.207, 22.023], [3.383, 2.656, 17.083], [2.412, 3.367, 22.374], [4.592, 6.647, 21.602], [9.633, 1.395, 16.189], [2.028, 6.273, 22.853], [2.677, 1.249, 23.616], [8.181, 10.264, 21.541], [6.084, 5.129, 21.868], [4.398, 11.427, 17.67], [3.073, 10.958, 21.267], [2.278, 5.223, 20.154], [9.955, 8.02, 23.496], [3.871, 10.187, 23.086], [3.703, 6.202, 16.227], [6.304, 1.629, 17.911], [4.329, 4.908, 23.931], [5.19, 1.268, 23.576], [7.717, 4.547, 22.914], [7.624, 3.125, 18.249], [-0.248, 8.472, 20.125], [9.03, 6.686, 19.705], [3.375, 8.064, 15.655], [9.083, 3.052, 22.793], [8.042, 8.402, 16.017], [-0.096, 1.603, 23.403], [9.864, 1.286, 19.46], [6.49, 4.908, 18.336], [6.526, 1.367, 21.95], [0.67, 1.201, 17.831], [-0.239, 4.826, 19.697], [2.575, 8.601, 23.312], [1.385, 1.471, 21.882], [2.669, 6.589, 17.994], [0.992, 8.078, 22.104], [5.496, 10.022, 21.683], [10.103, 9.814, 17.649], [-0.246, 6.394, 21.51], [0.534, 10.047, 22.219], [5.747, 1.228, 19.843], [9.762, 5.306, 15.4], [5.91, 2.59, 12.897], [1.356, 8.455, 18.411], [2.114, 1.514, 14.214], [7.198, 1.753, 14.11], [-0.084, 3.366, 17.579], [0.761, 2.882, 14.108], [3.838, 2.413, 15.013], [7.547, 10.515, 18.064], [5.315, 6.305, 17.325], [6.327, 8.323, 17.57], [2.098, 2.749, 18.644], [1.319, 4.825, 18.36], [2.497, 4.504, 16.631], [1.961, 8.618, 14.417], [8.517, 10.289, 16.254], [1.134, 10.333, 14.063], [4.513, 5.355, 14.579], [8.031, 6.047, 17.742], [4.476, 3.698, 13.658], [8.278, 3.281, 14.459], [0.469, 7.822, 15.36]]}, "run_times": ["melt and quench of 2 cells with the learned potential PET-MAD, 64 runs (166 atoms): 2,030 to 5,473 s each on 4 vCPUs (AMD EPYC, Intel Xeon).", "r²SCAN relaxation, 126 runs (166 atoms): 122 to 878 s each on 16 vCPUs (AMD EPYC, Intel Xeon).", "HSE06 single point, 4 runs (166 atoms): 543 to 712 s each on 16 vCPUs (AMD EPYC, Intel Xeon)."]}